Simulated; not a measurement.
{"formula": "KNaBi2Ti4O12", "space_group": "Amm2", "property": "spin–orbit splittings at the band edges", "method": {"name": "r²SCAN with spin–orbit coupling", "program": "dft", "known_error": "In our tests on 11 semiconductors with no atom heavier than tellurium, r²SCAN's split-off energies were typically 5% under the measured ones (in Carrier and Wei, arXiv:cond-mat/0403409), while its gaps are usually too narrow, and its spin splittings have had only one test against measurement (Sakano et al., arXiv:1205.3005)."}, "notes": ["The bands, and so the gap, were made self-consistent with spin–orbit coupling, with no atom moved.", "Coordinates of k are in the reciprocal axes of the conventional cell.", "The remaining notes are on the crystal's structure and ground state.", "With spin–orbit coupling a gap in r²SCAN is usually too narrow, so it needn't be nearer the real one than the gap without."], "caution": "The crystal's structure or ground state is in some doubt; see the notes after the results.", "structure": {"cell": {"a": 7.62, "b": 7.616, "c": 8.847}, "sites": [["K", "2a", 0, 0, 0.0043], ["Na", "2b", 0.5, 0, 0.4597], ["Bi", "2a", 0, 0, 0.4354], ["Bi", "2b", 0.5, 0, 0.9447], ["Ti", "8f", 0.2521, 0.2535, 0.2384], ["O", "4c", 0.2426, 0, 0.283], ["O", "4c", 0.2594, 0, 0.8008], ["O", "4d", 0, 0.2417, 0.2879], ["O", "4e", 0.5, 0.2427, 0.7969], ["O", "8f", 0.2554, 0.2355, 0.5432]], "relaxed_in": "r²SCAN", "starting_structure": "a calculated one from the Materials Project"}, "values": {"r²SCAN_gap_without_the_coupling_eV": 2.92, "r²SCAN_gap_with_the_coupling_eV": 2.8, "valence_top_at": "Γ", "conduction_bottom_at": "near k = (0.04, 0, 1)", "valence_spin_splitting_meV": 0, "valence_spin_splitting_coefficient_α_eV_Å": "under 0.05", "conduction_spin_splitting_meV": 22, "conduction_spin_splitting_coefficient_α_eV_Å": 0.33}, "ground_state": {"method": "r²SCAN", "program": "dft", "energy_above_hull_meV_per_atom": 20, "magnetic_order": "none"}, "notes_on_the_results": {"notes": ["Without the coupling, neither edge is a threefold level that lies clear of the other bands, so no split-off energy is given.", "Spins at the valence edge: the band's two branches lie within 1 meV of each other. Near Γ they have no splitting that is linear in k, or one with a coefficient under 0.05 eV Å. The fit gives about 0.005, which is too small to be resolved here.", "Spins at the conduction edge: the band's two branches lie 22 meV apart. The edge lies 0.034 Å⁻¹ from the zone-boundary point k = (0, 0, 1), where time reversal makes them meet, and 4.9 meV lower than the band there. Near that point they part by 2αk, with a linear coefficient α of 0.33 eV Å across [0 0 1] and next to nothing along it. The spins circle round the point at right angles to k, in Rashba's pattern. Their component along any one axis makes up at most 50% of their squared length, with each direction of k weighted by its splitting squared. Rashba's pattern makes up 100% of the spins' squared length, with the same weights.", "The remaining notes are on the crystal's structure and ground state.", "Learned potentials relaxed some other structures of this formula and put them higher, and DFT didn't calculate them, so one may still be lower.", "Without spin–orbit coupling, a wide gap in r²SCAN of an oxide of Bi is typically within about 10% of the measured edge of absorption."]}, "run_times": {"this_property": ["r²SCAN+SOC single point with band energies (20 atoms, 36 k-points, with a search for the band edges over many further k-points): 85 s on 16 vCPUs (Intel Xeon)."]}}